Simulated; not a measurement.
{"formula": "Zr5N6", "space_group": "C2/m", "property": "plasma frequency and Fermi velocity", "method": {"name": "r²SCAN", "program": "The DFT code and BoltzTraP2 26.3.1", "known_error": "In our tests on 28 metals, its plasma frequencies missed the measured ones by 13% in the median and were mostly too high, most of all in the magnets Fe and FeSn, at 1.7 and 2.6 times the measured."}, "notes": ["BoltzTraP2 interpolated the bands from 424 irreducible k-points. The sums over the Fermi surface are at 300 K, without spin–orbit coupling. The plasma frequency is Drude's, unscreened. All electrons are taken to have one mean free path λ, which isn't calculated. Correlations that make electrons heavier are left out."], "structure": {"cell": {"a": 5.59, "b": 9.662, "c": 5.563, "beta": 109.37}, "sites": [["Zr", "2a", 0, 0, 0], ["Zr", "4g", 0, 0.34, 0], ["Zr", "4h", 0, 0.167, 0.5], ["N", "4i", 0.2356, 0, 0.7567], ["N", "8j", 0.2366, 0.175, 0.2395]], "relaxed_in": "r²SCAN", "starting_structure": "a calculated one from the Alexandria database"}, "values": {"plasma_frequency_eV": 4.4, "rms_fermi_velocity_1e5_m_per_s": 6.16, "resistivity_times_mean_free_path_1e-16_ohm_m2": 16.2, "lowest_plasma_frequency_eV": 4.08, "highest_plasma_frequency_eV": 4.73, "resistivity_times_mean_free_path_along_best_axis_1e-16_ohm_m2": 14.2, "resistivity_times_mean_free_path_along_worst_axis_1e-16_ohm_m2": 18.5}, "ground_state": {"method": "r²SCAN", "program": "dft", "energy_above_hull_meV_per_atom": 28, "magnetic_order": "none"}, "notes_on_the_results": {"notes": ["The plasma frequency is 4.73 eV at 2° from [101], 4.36 along [10−1] and 4.08 along b, with a root mean square of 4.40. On their own k-mesh, these sums have 0.25 states per eV and atom at the Fermi level.", "The resistivity times λ is 14.2 × 10⁻¹⁶ Ω m² at 5° from [101], 16.5 at 5° from [10−1] and 18.5 along b, with a harmonic mean of 16.2."]}, "run_times": {"this_property": ["r²SCAN single point with band energies, 3 runs (11 atoms, 288 k-points): from 11 s (bands at 159 k-points) to 14 s (bands at 320 k-points) on 16 vCPUs (AMD EPYC), summing to 39 s.", "BoltzTraP2, band interpolation and Boltzmann transport, 2 runs (11 atoms, 3 bands): 7 s (159 irreducible k-points) and 7 s (424 irreducible k-points) on 4 vCPUs (AMD EPYC).", "Together these used 11 vCPU-minutes."]}}